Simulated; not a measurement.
{"formula": "K2AgU2Se6", "space_group": "C2/m", "property": "electric field gradients and quadrupole couplings", "method": {"name": "r²SCAN+rVV10", "program": "dft", "known_error": "In our tests on 74 crystals, none a known magnet or with a U, 83 quadrupole couplings lay typically 10% from the measured ones, but small ones can be far off, and in four salts with nearly degenerate d orbitals Fe's Mössbauer splittings were mostly 1.6 to 3 times too large."}, "notes": ["The gradients are for atoms at rest. Vzz is the tensor's principal value of largest size. A coupling is the size of eQVzz/h, for the isotope's tabulated quadrupole moment Q (Stone, IAEA, INDC(NDS)-0833, 2021). A site's number counts its element's sites in the structure's order.", "Spin–orbit coupling is left out, which can move the gradients at and beside U. In our tests it moved some heavy elements' by next to nothing, and Bi's in Bi₂Se₃ by over half.", "The gradients are those of the magnetic state, whose order, uneven filling of the orbitals or slight distortion can give a site a gradient or an asymmetry that the structure's symmetry forbids. Where it makes a site's atoms differ, the largest is given. An NQR line leaves out the hyperfine field of that order, which would split it.", "The remaining notes are on the crystal's structure and ground state.", "A partly filled 5f shell has several states in r²SCAN, and a calculation can end in one that is up to 0.1 eV per atom above the lowest, with another gap and another ranking of the magnetic orders.", "The ground state's moments on uranium are the spins alone, without the orbital moments that spin–orbit coupling brings. The real moments on uranium, and their order, may be quite different, or they may vanish.", "r²SCAN puts the filled 5f levels of uranium too high and the empty ones too low, so the real gap may be much wider than r²SCAN's.", "The ground state's two gaps alone don't show whether spin–orbit coupling has inverted the bands.", "With spin–orbit coupling a gap in r²SCAN+rVV10 is usually too narrow, unless the bands are inverted, so it needn't be nearer the real one than the gap without.", "r²SCAN+rVV10 can choose the wrong magnetic order, or give one to a crystal that really has none."], "caution": "The crystal's structure or ground state is in some doubt; see the notes after the results.", "values": {"sites": {"K": {"Vzz_1e21_V_per_m2": -1.49, "asymmetry": 0.42, "Vzz_axis": "at 50° to its shortest bond (to Se)", "isotope": "39K", "quadrupole_coupling_size_MHz": 2.17, "highest_NQR_line_MHz": 1.11}, "Ag": {"Vzz_1e21_V_per_m2": 2.27, "asymmetry": 0.46}, "U": {"Vzz_1e21_V_per_m2": null}, "Se1": {"Vzz_1e21_V_per_m2": 5.68, "asymmetry": 0.27}, "Se2": {"Vzz_1e21_V_per_m2": 4.7, "asymmetry": 0.33}}}, "structure": {"cell": {"a": 7.062, "b": 12.396, "c": 7.958, "beta": 105.92}, "sites": [["K", "4g", 0, 0.1569, 0], ["Ag", "2c", 0, 0, 0.5], ["U", "4h", 0, 0.335, 0.5], ["Se", "4i", 0.286, 0, 0.2961], ["Se", "8j", 0.24, 0.1759, 0.7054]], "relaxed_in": "r²SCAN+rVV10", "starting_structure": "a calculated one from the Alexandria database"}, "ground_state": {"method": "r²SCAN+rVV10", "program": "dft", "energy_above_hull_meV_per_atom": 50, "magnetic_order": "ferromagnetic", "kind_of_order_is_decided_in_this_method": false}, "notes_on_the_results": {"notes": ["In 10²¹ V/m², Vzz comes out as +7.11 (asymmetry 0.45) at U. That isn't given as a value, since the f shell may be partly filled, and this calculation can't be relied on for which of its orbitals are filled.", "The remaining notes are on the crystal's structure and ground state.", "The magnetic order is undecided, since an order that lay near or below parallel spins in rougher runs has no final run on this structure."]}, "run_times": {"this_property": ["r²SCAN+rVV10 single point with electric field gradients (22 atoms, 144 k-points, spin-polarised): 6.8 min on 16 vCPUs (Intel Xeon)."]}}